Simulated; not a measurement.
{"formula": "C8H18N2O9", "space_group": "P2/c", "property": "electric field gradients and quadrupole couplings", "method": {"name": "r²SCAN+rVV10", "program": "dft", "known_error": "In our tests on 74 crystals, 83 quadrupole couplings of various elements lay typically 10% from the measured ones, and within 25% four times in five, though small ones can be far off."}, "notes": ["The gradients are for atoms at rest. Vzz is the tensor's principal value of largest size. A coupling is the size of eQVzz/h, for the isotope's tabulated quadrupole moment Q (Stone, IAEA, INDC(NDS)-0833, 2021). A site's number counts its element's sites in the structure's order.", "Our tests had no ²H, and no ¹⁴N in a molecule. Where water or a CH₃, NH₃ or NH₄ group turns, a measured coupling is an average, and can be far smaller.", "The remaining notes are on the crystal's structure and ground state.", "In a crystal of molecules, the gap in r²SCAN+rVV10 was typically 35 to 45% narrower than by G₀W₀ in our tests."], "caution": "Some of these results are doubtful; see the notes after them.", "structure": {"cell": {"a": 7.764, "b": 8.768, "c": 10.286, "beta": 121.2}, "sites": [["C", "4g", 0.2038, 0.0479, 0.1818], ["C", "4g", 0.2413, 0.2033, 0.1371], ["C", "4g", 0.2564, 0.0916, 0.6204], ["C", "4g", 0.4666, 0.4583, 0.5477], ["H", "4g", 0.0732, 0.292, 0.718], ["H", "4g", 0.0464, 0.0414, 0.1509], ["H", "4g", 0.1608, 0.485, 0.906], ["H", "4g", 0.2088, 0.3553, 0.5176], ["H", "4g", 0.2243, 0.3545, 0.3606], ["H", "4g", 0.2907, 0.0419, 0.3061], ["H", "4g", 0.3587, 0.0916, 0.0457], ["H", "4g", 0.4496, 0.3526, 0.906], ["H", "4g", 0.5143, 0.4696, 0.3597], ["O", "2e", 0, 0.6416, 0.25], ["O", "4g", 0.1878, 0.3207, 0.1707], ["O", "4g", 0.2029, 0.2193, 0.6413], ["O", "4g", 0.3365, 0.2063, 0.0628], ["O", "4g", 0.3493, 0.072, 0.5502], ["N", "4g", 0.2505, 0.419, 0.453]], "relaxed_in": "r²SCAN+rVV10", "starting_structure": "a measured one from the Crystallography Open Database"}, "values": {"sites": {"C1": {"Vzz_1e21_V_per_m2": 0.76, "asymmetry": 0.83}, "C2": {"Vzz_1e21_V_per_m2": 3.92, "asymmetry": 0.63}, "C3": {"Vzz_1e21_V_per_m2": 3.82, "asymmetry": 0.23}, "C4": {"Vzz_1e21_V_per_m2": 3.55, "asymmetry": 0.4}, "H1": {"Vzz_1e21_V_per_m2": 3.32, "asymmetry": 0.12, "isotope": "2H", "quadrupole_coupling_size_MHz": 0.229, "highest_NQR_line_MHz": 0.179}, "H2": {"Vzz_1e21_V_per_m2": 2.74, "asymmetry": 0.04, "isotope": "2H", "quadrupole_coupling_size_MHz": 0.19, "highest_NQR_line_MHz": 0.144}, "H3": {"Vzz_1e21_V_per_m2": 2.54, "asymmetry": 0.06, "isotope": "2H", "quadrupole_coupling_size_MHz": 0.175, "highest_NQR_line_MHz": 0.134}, "H4": {"Vzz_1e21_V_per_m2": 2.44, "asymmetry": 0.03, "isotope": "2H", "quadrupole_coupling_size_MHz": 0.169, "highest_NQR_line_MHz": 0.128}, "H5": {"Vzz_1e21_V_per_m2": 2.76, "asymmetry": 0.05, "isotope": "2H", "quadrupole_coupling_size_MHz": 0.191, "highest_NQR_line_MHz": 0.145}, "H6": {"Vzz_1e21_V_per_m2": 2.64, "asymmetry": 0.04, "isotope": "2H", "quadrupole_coupling_size_MHz": 0.182, "highest_NQR_line_MHz": 0.139}, "H7": {"Vzz_1e21_V_per_m2": 1.4, "asymmetry": 0.3, "isotope": "2H", "quadrupole_coupling_size_MHz": 0.097, "highest_NQR_line_MHz": 0.08}, "H8": {"Vzz_1e21_V_per_m2": 2.65, "asymmetry": 0.08, "isotope": "2H", "quadrupole_coupling_size_MHz": 0.183, "highest_NQR_line_MHz": 0.141}, "H9": {"Vzz_1e21_V_per_m2": 2.73, "asymmetry": 0.07, "isotope": "2H", "quadrupole_coupling_size_MHz": 0.188, "highest_NQR_line_MHz": 0.145}, "O1": {"Vzz_1e21_V_per_m2": -11.9, "asymmetry": 0.87, "isotope": "17O", "quadrupole_coupling_size_MHz": 7.36, "highest_NQR_line_MHz": 1.99}, "O2": {"Vzz_1e21_V_per_m2": -13.7, "asymmetry": 0.24, "isotope": "17O", "quadrupole_coupling_size_MHz": 8.46, "highest_NQR_line_MHz": 2.51}, "O3": {"Vzz_1e21_V_per_m2": -12.1, "asymmetry": 0.6, "isotope": "17O", "quadrupole_coupling_size_MHz": 7.47, "highest_NQR_line_MHz": 2.11}, "O4": {"Vzz_1e21_V_per_m2": 10.8, "asymmetry": 0.08, "isotope": "17O", "quadrupole_coupling_size_MHz": 6.66, "highest_NQR_line_MHz": 2.0}, "O5": {"Vzz_1e21_V_per_m2": -10.8, "asymmetry": 0.76, "isotope": "17O", "quadrupole_coupling_size_MHz": 6.69, "highest_NQR_line_MHz": 1.84}, "N": {"Vzz_1e21_V_per_m2": 2.62, "asymmetry": 0.27, "Vzz_axis": "towards a neighbouring C", "isotope": "14N", "quadrupole_coupling_size_MHz": 1.29, "highest_NQR_line_MHz": 1.06}}}, "ground_state": {"method": "r²SCAN+rVV10", "program": "dft", "energy_above_hull_meV_per_atom": 99, "magnetic_order": "none"}, "notes_on_the_results": {"notes": ["By Löwdin's projections, N's p orbital along the axis of Vzz holds 1.26 electrons, and the two across it 1.42 each on average. These counts move charge from anions to cations, so they compare only between sites with like neighbours, and to about 0.03 electron. In our tests an imbalance of under 0.2 electron followed the gradient poorly.", "Where the asymmetry is near 1, Vzz's sign and axis say little.", "The remaining notes are on the crystal's structure and ground state.", "Its volume ends 7% smaller than in the measured structure from which it began. The calculation leaves out thermal and zero-point expansion."]}, "run_times": {"this_property": ["r²SCAN+rVV10 single point with electric field gradients (74 atoms, 72 k-points): 31 s on 16 vCPUs (Intel Xeon).", "r²SCAN+rVV10 single point (74 atoms, 72 k-points): 40 s on 16 vCPUs (Intel Xeon).", "Together these used 19 vCPU-minutes."]}}